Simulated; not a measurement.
{"formula": "CsMn(SCN)3", "space_group": "P2_1/c", "property": "pair of antisites", "of": {"defect": "Cs and Mn on each other's sites", "ends_as": "another defect, in which an exchanged atom lies far from the site that it was given", "charge": 0}, "method": {"name": "r²SCAN supercell, relaxed in a fixed cell", "program": "dft", "known_error": "It wasn't checked against measurement; in our tests larger cells changed it by up to 0.52 eV, and may change it by more where the two atoms aren't neighbours or leave their sites."}, "notes": ["Two nearby atoms of unlike elements, from among Cs and Mn, were exchanged in an antiferromagnetic supercell of 88 atoms that repeats every 11.4 Å, and all atoms were relaxed in the fixed cell.", "Only the neutral defect was calculated, though in a crystal with a gap a charged one may cost less.", "An element's sites are numbered in the order in which the structure lists them.", "The remaining notes are on the crystal's structure and ground state.", "r²SCAN can choose the wrong magnetic order, or give one to a crystal that really has none."], "caution": "The crystal's structure or ground state is in some doubt; see the notes after the results.", "values": {"energy_to_exchange_two_nearby_atoms_eV": 1.45}, "structure": {"cell": {"a": 5.681, "b": 13.665, "c": 13.547, "beta": 109.08}, "sites": [["Cs", "4e", 0.071, 0.2206, 0.2148], ["Mn", "2a", 0, 0, 0], ["Mn", "2d", 0.5, 0, 0.5], ["C", "4e", 0.0369, 0.5961, 0.0758], ["C", "4e", 0.3236, 0.5494, 0.738], ["C", "4e", 0.4812, 0.6224, 0.4944], ["N", "4e", 0.1535, 0.0611, 0.426], ["N", "4e", 0.2093, 0.5028, 0.6654], ["N", "4e", 0.2783, 0.5911, 0.4738], ["S", "4e", 0.239, 0.1671, 0.9776], ["S", "4e", 0.2956, 0.6482, 0.0783], ["S", "4e", 0.4797, 0.6157, 0.8383]], "relaxed_in": "r²SCAN", "starting_structure": "a measured one from the Crystallography Open Database"}, "ground_state": {"method": "r²SCAN", "program": "dft", "energy_above_hull_meV_per_atom": 175, "magnetic_order": "antiferromagnetic"}, "notes_on_the_results": {"notes": ["The cheapest pair is Cs–Mn2 (4.88 Å), whose exchange takes 1.45 eV.", "The exchanged Mn ends 1.5 Å and the exchanged Cs ends 1.1 Å from the site that it was given, so the energy is that of what the swap turns into, and not of a plain pair of antisites. The distances that shorten by 0.4 Å or more, to under 3.6 Å, are 1 Mn–N from 3.50 to 1.96 Å, 2 Mn–N from 3.24 to 2.10 Å, 1 Cs–S from 4.12 to 3.52 Å, 1 Mn–S from 3.71 to 2.49 Å, 1 Mn–Mn from 4.12 to 2.99 Å, 1 C–Mn from 3.53 to 3.07 Å and 5 more, which may include new bonds. In all, 1 Mn, 1 Cs, 1 C, 1 N and 2 S move by 0.9 to 2.6 Å.", "The exchanged atoms' moments: Mn −3.8 μB, against −4.0 on its own site. Each is counted in a sphere whose size follows the atom's shortest bond, so part of a change can come from that. The crystal's gap in r²SCAN is 2.52 eV, and the swap leaves 2.0 empty states in it, about 2.2 eV above the valence band. Further empty levels lie down to about 0.2 eV under the conduction band.", "A learned potential (PET-OMat) finds the crystal itself ready to distort, which may be its own error, so DFT started from the undistorted crystal. Other minima weren't looked for, and one may be lower. Also relaxed: another Cs–Mn2 (4.88 Å), at the same energy; Cs–Mn1 (4.12 Å), 0.61 eV higher; another Cs–Mn1 (4.12 Å), 0.61 eV higher; Cs–Mn2 (5.23 Å), 0.79 eV higher; another Cs–Mn2 (5.23 Å), 0.79 eV higher.", "The remaining notes are on the crystal's structure and ground state.", "Without a U, the gap in r²SCAN of a compound with moments on an open d shell can be several times too narrow."]}, "run_times": {"this_property": ["The learned potential PET-OMat, relaxations of a supercell with an antisite pair (88 atoms, 6 defect positions): 1.9 min on 16 vCPUs (Intel Xeon).", "r²SCAN relaxation in a fixed cell, 7 runs (88 atoms, 4 k-points, spin-polarised): from 72 s (7 steps) to 5.3 min (19 steps) on 16 vCPUs (AMD EPYC), summing to 25 min.", "r²SCAN single point, 10 runs (88 atoms, spin-polarised): from 23 s (4 k-points) to 60 s (8 k-points) on 16 vCPUs (AMD EPYC), summing to 6.4 min.", "Together these used 8.8 vCPU-hours.", "Its runs, timed or not, include those on the perfect crystal."]}}